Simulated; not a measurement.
{"formula": "Pa2SnS6", "space_group": "C2/c", "property": "Bader charges", "method": {"name": "r²SCAN+rVV10, with Bader's analysis of the density", "program": "our DFT code", "known_error": "In our tests on over 100 crystals, our DFT code's and VASP's mean charges of an element differed by 0.01 e in the median, and by about 0.3 e at most, in perchlorates, where our DFT code's match a calculation with all the electrons."}, "notes": ["Sites are numbered by element in the order of the structure's list, and are given only where an element's atoms differ by 0.05 e or more.", "A Bader charge is not an oxidation state: in a salt it's usually smaller, and in an alloy it also counts how the atoms share the space.", "Our own script averages the atoms' charges, and gives any maximum of the density on a bond between two like atoms of a non-metal or metalloid to those atoms.", "The values leave out spin–orbit coupling.", "The remaining notes are on the crystal's structure and ground state.", "Few compounds of Pa have been made, so a missing competing phase is likelier than usual.", "The gap in r²SCAN+rVV10 is typically 20 to 30% too narrow, by our tests.", "With spin–orbit coupling a gap in r²SCAN+rVV10 is usually too narrow, so it needn't be nearer the real one than the gap without."], "caution": "The crystal's structure or ground state is in some doubt; see the notes after the results.", "values": {"mean_charges_e": {"Pa": 2.33, "Sn": 1.22, "S": -0.98}, "charges_of_unlike_sites_e": {"S1": -1.02, "S2": -0.94, "S3": -0.98}, "mean_basin_volumes_Å3": {"Pa": 19.1, "Sn": 23.6, "S": 31.9}}, "structure": {"cell": {"a": 13.001, "b": 12.066, "c": 6.836, "beta": 108.73}, "sites": [["Pa", "8f", 0.2292, 0.0866, 0.4553], ["Sn", "4e", 0, 0.6149, 0.25], ["S", "8f", 0.1324, 0.4522, 0.1569], ["S", "8f", 0.1279, 0.0762, 0.063], ["S", "8f", 0.1364, 0.2547, 0.5718]], "relaxed_in": "r²SCAN+rVV10", "starting_structure": "a calculated one from the Alexandria database"}, "ground_state": {"method": "r²SCAN+rVV10", "program": "our DFT code", "energy_above_hull_meV_per_atom": 89, "magnetic_order": "none"}, "notes_on_the_results": {"notes": ["The remaining notes are on the crystal's structure and ground state.", "The crystal's relaxation moved far from the starting structure."]}, "run_times": {"this_property": ["Our DFT code, r²SCAN+rVV10 single point with Bader charges (18 atoms, 81 k-points): 47 s on 16 vCPUs (Intel Xeon)."]}}